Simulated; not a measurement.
{"formula": "Ti3O5F", "space_group": "P-1", "property": "band gap and magnetic moments under pressure", "method": {"name": "r²SCAN+U (U = 1.4 eV on Ti), from cells of slightly less and more volume with the shape and atoms relaxed, at 0 K", "program": "dft", "known_error": "In our tests of r²SCAN on nine mostly stiff crystals without moments, the gap's dE/d ln V was on average 1.0 eV from the measured one and its dE/dP 7 meV per GPa, though a soft crystal's error per GPa can be many times that, and those tests say nothing of a magnet's slopes."}, "notes": ["The remaining notes are on the crystal's structure and ground state.", "The crystal's structure is within 0.1 Å of space group C2/m.", "r²SCAN+U can choose the wrong magnetic order, or give one to a crystal that really has none.", "A U can give moments to a compound with one d electron that really has none, as it does the metal SrVO₃, and VO₂, whose ions really pair.", "With a U, an order of the d orbitals can distort a crystal far more than it really does."], "caution": "The crystal's structure or ground state is in some doubt; see the notes after the results.", "values": {"gap_slope_with_pressure_meV_per_GPa": -18.8, "gap_slope_with_log_volume_eV": 3.21, "least_direct_gap_slope_with_log_volume_eV": 3.47, "log_moment_slope_with_log_volume": 0.04, "hydrostatic_bulk_modulus_GPa": 171}, "structure": {"cell": {"a": 5.543, "b": 5.564, "c": 7.338, "alpha": 71.07, "beta": 70.71, "gamma": 70.85}, "sites": [["Ti", "1a", 0, 0, 0], ["Ti", "1b", 0, 0, 0.5], ["Ti", "2i", 0.3256, 0.329, 0.1569], ["Ti", "2i", 0.3528, 0.3539, 0.6772], ["O", "2i", 0.0266, 0.6246, 0.677], ["O", "2i", 0.2437, 0.2372, 0.9602], ["O", "2i", 0.3029, 0.6944, 0.0007], ["O", "2i", 0.3641, 0.9751, 0.3276], ["O", "2i", 0.435, 0.4325, 0.3747], ["F", "2i", 0.1135, 0.1072, 0.6953]], "relaxed_in": "r²SCAN+U (U = 1.4 eV on Ti)", "starting_structure": "a calculated one from the Alexandria database"}, "ground_state": {"method": "r²SCAN+U", "program": "dft", "energy_above_hull_meV_per_atom": 20, "band_gap_eV": 0.72, "magnetic_order": "ferromagnetic", "kind_of_order_is_decided_in_this_method": false}, "notes_on_the_results": {"notes": ["With 2% less and more volume (steps of 0.02 in ln V), and the shape and atoms relaxed, in the same magnetic order, the pressure changes by +3.74 and −3.08 GPa, which is a bulk modulus of 171 GPa. Each 1% of volume changes a by 0.32%, b by 0.34% and c by 0.51%, and the angles too.", "The r²SCAN+U gap changes by −63 meV when squeezed and by +65 meV when stretched, so dE/d ln V is 3.21 eV and dE/dP is −18.8 meV per GPa.", "The least direct gap changes by −68 meV when squeezed and by +71 meV when stretched, so its dE/d ln V is 3.47 eV and its dE/dP is −20.4 meV per GPa.", "The integral of the spin density's size, which is 0.13 μB per atom, changes by −0.11% when squeezed and by +0.03% when stretched, so d ln m/d ln V is 0.04. The net moment doesn't change.", "The remaining notes are on the crystal's structure and ground state.", "The crystal's relaxation began in space group C2/m with 18 atoms in the primitive cell, and didn't keep that symmetry.", "The crystal lies 20 meV per atom above another structure of this formula, one built by analogy with a form of V₃O₅F, in space group Pmn2_1.", "The magnetic order is undecided, since the lowest states are too close to rank with confidence.", "The gap depends on the order: in r²SCAN+U and on the same k-points, another state, with opposed spins and no net moment, has a gap that is 0.15 eV wider."]}, "run_times": {"this_property": ["r²SCAN+U relaxation in a fixed cell, 9 runs (18 atoms, 245 k-points, spin-polarised): from 48 s (1 step) to 3.4 min (7 steps) on 16 vCPUs (AMD EPYC), summing to 19 min.", "r²SCAN+U single point with band energies, 3 runs (18 atoms, 245 k-points, spin-polarised): from 32 s (bands at 87 k-points) to 39 s (bands at 83 k-points) on 16 vCPUs (AMD EPYC), summing to 1.8 min.", "Together these used 5.6 vCPU-hours."]}}